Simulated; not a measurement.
{"step": "Si3H8* → SiH3SiH2SiH2* + H*", "covered_by": "acac*, 4 in the cell, or 2.6 a nm²", "abbreviations": {"acac": "acetylacetonate, C5H7O2"}, "face": "CoSi(100)", "about": "Part of a network of reactions for the thermal atomic layer deposition of CoSi on itself. The slab was cut from the crystal at rev-vdW-DF2's lattice (a = 4.419 Å), and is 7.5 Å thick, with its lowest 50% of atoms held and Co and Si outermost. In rev-vdW-DF2 it had the lowest surface energy, by only 1 to 3%, of 29 endings of 6 low-index faces that aren't polar, each in its smallest cell, at chemical potentials midway between those of the film's equilibria with its two neighbouring solids. In rev-vdW-DF2's tests of this slab with Cl, CO and an adatom, a finer k-mesh than the energies' moved an energy of adsorption by up to 0.008 eV (0.5%), a wider cell (where the site was the same) by 0.005 eV (0.3%), and more held layers by 0.01 eV (0.7%), where the percentages are of those energies' mean size. The clean slab has no moment in rev-vdW-DF2, but r²SCAN+rVV10 has a magnetic state that is 20 meV an atom lower, which isn't used.", "method": "Plane-wave PAW DFT in our DFT code. rev-vdW-DF2 made the structures and vibrations, from starts that learned potentials proposed, and r²SCAN+rVV10, optB88-vdW and RPBE are single points on those structures. optB88-vdW is close kin to rev-vdW-DF2, so their agreement shows little. RPBE has no dispersion, so it binds large fragments too weakly, to the slab and to each other. A star marks what is adsorbed. Energies are electronic, with no zero-point energy unless they say so. PET-MAD ran with D3 dispersion. The slab is Co64Si64, with its lowest 64 atoms held, in a cell of 1.56 nm² by 27.5 Å, with a dipole correction. Its k-mesh is 2×2 shifted for structures and 2×2 shifted for energies, which are extrapolated from a Gaussian smearing of 0.2 eV. Each energy had a search for lower electronic states. rev-vdW-DF2's also tested for a magnet, and the other methods have spin only where it found one. In a bond or a structure the slab's atoms are marked (s) and the layer's (l), and z is from the slab's highest atom under the layer alone. Atoms count as bonded within 1.22 times the sum of their covalent radii plus 0.1 Å, and hollows of different stacking aren't told apart. Wavenumbers are with the slab held still, so by the reduced mass the stretch of a bond to one of its atoms is too low, by up to about half where that atom is much the lighter. The layer is held still too, so the stretch of a heavy atom's bond to one of its light atoms can be several times too low. The layer's copies are spectators, and whatever the equation names is added to them. Every structure has that same count, which stay whole on the slab but are arranged anew, and its energy is taken against the layer alone, as its own search arranged it, which needn't be the lowest way. What is added can squeeze the spectators into the rest of a small cell, which can cost more than on a wide face at this coverage. Only a metal atom that is added, bare or in a complex, may bond to spectators, and not if one of its ligands is their like. Any other bond to one counts as another species, and so as another step. Whether such a layer would form, or last at a process's temperature, isn't tested here. Each reactant and product is at its lowest found, in a cell of its own with the whole layer. But Si3H8* was sought by landing the free molecule, so a lower form may lie behind a barrier. A path may pass through such a form, and the values still count from the given one.", "the_layer_alone_in_rev-vdW-DF2": {"copies_by_their_bonds": {"C to 1 Co (×3); O to 1 Si (×2)": 1, "C to 1 Co (×2); O to 1 Si (×2)": 1, "C to 1 Co; C to 1 Co and 1 Si; O to 1 Si (×2)": 1, "O to 1 Co; O to 1 Si": 1}}, "search": "The learned potential PET-MAD began 18 scans and 40 guesses with the bonds half made, tried tops in 80 further arrangements of the spectators, and refined the lowest. DFT tried 2 of its lowest paths, and a lower one may exist. Moves between sites, of the spectators too, are taken to be faster than the step.", "known_errors": ["Against 15 barriers of small molecules on Ru, Rh, Ir and NiAl, derived from measurements (three are those of functionals that match molecular beams, one of them RPBE), the mean absolute error was 0.41 eV (46% of the mean size) in rev-vdW-DF2, 0.50 (55%) in r²SCAN+rVV10, 0.35 (39%) in optB88-vdW and 0.16 (18%) in RPBE. On average rev-vdW-DF2 put the 7 from the gas 0.56 eV (77%) too low, the 5 splittings on the surface 0.29 eV (31%) too low and the 3 recombinations 0.28 eV (22%) too high. In rev-vdW-DF2, 29 differences between them of over 0.2 eV (0.87 on average) were 58% off, and 86% had the right sign. So rev-vdW-DF2 missed our pass mark (0.2 eV and 25%, with differences under 50% off and 85% right in sign). RPBE met it. Trends between faces are barely tested. No measured case had a halogen, a precursor or a large ligand, or was on Mo or a silicide.", "That check is of clean faces. Among spectators only two values were checked, water's binding among O on Ru and CO's barrier to burning among O on Rh (with 0.44 of a layer, against the measured 0.5), and the mean absolute error was 0.18 eV (20% of the mean size) in rev-vdW-DF2, 0.33 (37%) in r²SCAN+rVV10, 0.18 (21%) in optB88-vdW and 0.27 (30%) in RPBE. These are too few for a pass.", "A lower arrangement may exist. A fragment that is no step's reactant has seldom had such a start.", "Of 161 random states and tops on covered faces, a search twice as long from another seed found one lower by over 0.1 eV for 29 (18%), by 1.12 eV at most, and only a higher one for 25. It found one for 1 of the 2 that had none.", "In 14 random cases with no spin in the narrower cells, VASP's r²SCAN+rVV10 gave the saddles' heights over their two ends within 0.008 eV of this program's on average (1.0% of their mean size), and 0.04 eV at worst."], "outcome": "The top is a saddle that was converged on DFT's forces, with a negative curvature along its mode. DFT relaxations from its two sides gave the structures before and after it. Those could stop at 0.05 eV/Å, so either may be a shelf and no true minimum.", "top_above_the_reactants_eV": {"covered": {"rev-vdW-DF2": 0.58, "r²SCAN+rVV10": 0.78, "optB88-vdW": 0.57, "RPBE": 0.04, "range": "0.74 eV, 150% of their mean size (0.21 eV without RPBE)"}, "clean": {"rev-vdW-DF2": 0.22, "r²SCAN+rVV10": 0.34, "optB88-vdW": 0.22, "RPBE": 0.21}}, "top_above_the_free_molecule_eV": {"covered": {"rev-vdW-DF2": -0.88, "r²SCAN+rVV10": -1.15, "optB88-vdW": -0.84, "RPBE": -0.26, "range": "0.89 eV, 114% of their mean size (0.31 eV without RPBE)", "signs": "agree"}, "clean": {"rev-vdW-DF2": -3.25, "r²SCAN+rVV10": -3.67, "optB88-vdW": -2.94, "RPBE": -1.89}}, "top_above_the_products_eV": {"covered": {"rev-vdW-DF2": 0.61, "r²SCAN+rVV10": 0.84, "optB88-vdW": 0.32, "RPBE": -0.41, "range": "1.25 eV, 229% of their mean size (0.52 eV without RPBE)"}}, "rise_of_the_top_from_the_clean_face_eV": {"rev-vdW-DF2": 2.37, "r²SCAN+rVV10": 2.52, "optB88-vdW": 2.09, "RPBE": 1.63, "range": "0.89 eV, 41% of their mean size (0.43 eV without RPBE)", "signs": "agree"}, "entrance": "PET-MAD pressed the molecule through the layer onto the slab and lifted it off in several ways, and DFT relaxed only the highest point of the lowest one or two, with the height of its centre held and springs that keep its bonds from stretching far, which can raise it. A point whose layer then moved by over 0.8 Å is passed over, so the easiest way in may be lower. It lay 5.7 Å from the slab, and at -0.15 eV against the free molecule in rev-vdW-DF2. So no clear barrier over the gas was seen, but the potential may hide one further in. The layer moved by up to 0.6 Å in that relaxation, so a point further in may lie higher.", "rates": {"about": "By transition-state theory, at kT/h over the highest in free energy of the top and the two sides, with no tunnelling, diffusion or count of equivalent paths. Where two fragments meet, a constant is per site, and is to be multiplied by both coverages. The adsorbate's atoms vibrate harmonically on a rigid slab, with imaginary modes and those under 50 cm⁻¹ raised to that, which understates the entropy of what is loosely bound. They leave out the layer's own vibrations and the entropy of its arrangements.", "°C": [200, 300, 400], "forward": {"rev-vdW-DF2_zero_point_change_to_the_top_eV": -0.06, "rev-vdW-DF2_prefactor_over_the_top_at_300_°C_per_s": "1.5e+13", "log10_rate_constant_per_s": {"rev-vdW-DF2": [7.6, 8.7, 9.4], "r²SCAN+rVV10": [5.4, 6.9, 7.9], "optB88-vdW": [7.6, 8.7, 9.4], "RPBE": [7.9, 8.8, 9.4], "range": [2.5, 1.9, 1.5], "range_without_RPBE": [2.2, 1.8, 1.5]}}, "backward": {"rev-vdW-DF2_zero_point_change_to_the_top_eV": -0.06, "rev-vdW-DF2_prefactor_over_the_top_at_300_°C_per_s": "4.2e+13", "log10_rate_constant_per_s": {"rev-vdW-DF2": [7.7, 8.8, 9.6], "r²SCAN+rVV10": [5.1, 6.7, 7.8], "optB88-vdW": [10.7, 11.3, 11.7], "RPBE": [13.0, 13.1, 13.1], "range": [7.9, 6.4, 5.3], "range_without_RPBE": [5.6, 4.6, 3.9]}}, "from_the_gas": {"about": "Of an ideal gas that is trapped at every collision, and then either leaves or takes this step, on 15 sites a nm². It assumes a free way to where the path begins, which may be a ready hole in the layer, so the real chance may be orders of magnitude lower.", "collisions_per_site_and_s_at_10_Pa": [8400.0, 7600.0, 7000.0], "log10_chance_per_collision_if_the_way_in_is_free": {"rev-vdW-DF2": [0.0, 0.0, -0.1], "r²SCAN+rVV10": [0.0, 0.0, 0.0], "optB88-vdW": [0.0, 0.0, -0.2], "RPBE": [-8.8, -8.5, -8.2], "range": [8.8, 8.5, 8.2], "range_without_RPBE": [0.0, 0.0, 0.2]}}}, "in_rev-vdW-DF2": {"apart": {"Si3H8*": "Si to 1 Co; H to 1 Co (×3); Si to 1 Co and 1 Si (×2)", "H*": "H to 2 Co", "SiH3SiH2SiH2*": "Si to 2 Co and 2 Si; H to 1 Co (×3); Si to 1 Co and 1 Si (×2)"}, "along_the_path": {"before": {"eV_against_the_top_on_the_structures_mesh": -0.21, "parting_Si8–H11_Å": 1.75, "bonded": "Si to 1 Co; H to 1 Co (×3); Si to 1 Co and 1 Si (×2)"}, "top": {"eV_against_the_top_on_the_structures_mesh": 0.0, "parting_Si8–H11_Å": 2.57, "bonded": "Si to 1 Co; H to 1 Co (×3); Si to 1 Co and 1 Si (×2)"}, "after": {"eV_against_the_top_on_the_structures_mesh": -0.03, "parting_Si8–H11_Å": 2.86, "bonded": "Si to 1 Co; H to 1 Co (×2); Si to 1 Co and 1 Si (×2); H to 2 Co"}}, "at_the_top": {"bonds_to_the_slab_Å": {"Si1–Co(s)": [2.3], "H3–Co(s)": [1.51], "Si5–Co(s)": [2.31], "Si5–Si(s)": [2.41], "H7–Co(s)": [1.53], "Si8–Co(s)": [2.24], "Si8–Si(s)": [2.41], "H11–Co(s)": [1.54]}, "own_bonds_Å": {"Si1–H2": 1.5, "Si1–H3": 1.87, "Si1–H4": 1.5, "Si1–Si5": 2.39, "Si5–H6": 1.51, "Si5–H7": 1.81, "Si5–Si8": 2.73, "Si8–H9": 1.5, "Si8–H10": 1.49}, "bader_charge_e": -0.08, "bader_charges_e": {"Si1": 1.62, "Si5": 0.8, "Si8": 1.45}, "work_function_eV": {"the_layer_alone": 3.63, "with_it": 4.03}, "wavenumbers_cm-1": "433i 112 129 154 178 231 243 289 327 348 386 396 403 417 447 518 565 603 611 667 689 758 872 882 888 1705 1818 1852 2048 2077 2092 2128 2173", "to_the_nearest_spectators_Å": ["H10–H(l) 1.96", "H6–H(l) 2.19", "H4–C(l) 2.82"], "structure_Å": "Si1 0.00 0.00 1.97; H2 0.39 -1.15 2.85; H3 -1.49 -0.90 1.29; H4 -0.88 0.87 2.83; Si5 2.02 1.27 1.79; H6 2.47 1.68 3.17; H7 2.18 3.03 1.40; Si8 4.27 -0.28 1.81; H9 3.61 -1.41 2.53; H10 4.78 0.68 2.83; H11 6.58 -0.49 0.70; Co(s) -0.94 -0.53 -0.07; Si(s) 3.16 0.50 -0.19; Co(s) 2.11 2.62 -0.08; Co(s) 5.31 -0.49 -0.17; H(l) 6.14 1.57 3.92; H(l) 2.95 3.75 3.70; C(l) -2.04 3.29 3.70"}}, "notes": ["Some of the clean face's values are from a cell of another width.", "The clean face's top is no saddle.", "Where a top lies below the reactants or the products, the barrier is only the rise to the higher of those."], "doubts": ["Some of these results are doubtful; see the notes after them."], "notes_on_the_results": {"doubts": ["On PET-MAD 15 of 56 starts of Si3H8* broke up, so it may split where it reaches the slab, as most of those starts put it in a ready hole in the layer. Its state is only the lowest that stayed whole.", "In rev-vdW-DF2 2 of 4 starts of Si3H8* on the clean face didn't stay as they were. The lowest of those became SiH3SiH2SiH2* + H*, 0.19 eV above the given state, which may be short-lived.", "On PET-MAD 58 of 112 starts of Si3H8* on the clean face broke up, so it may split as it lands. Its state is only the lowest that stayed whole.", "In rev-vdW-DF2 1 of 3 starts of SiH3SiH2SiH2* on the clean face didn't stay as they were. The lowest of those became SiH3SiHSiH2* + H*, 0.14 eV above the given state, which may be short-lived."]}, "run_times": ["a search for a fragment's layers with the learned potential PET-MAD (268 atoms): 9,609 s on 16 vCPUs (AMD EPYC).", "anneals by molecular dynamics, and relaxations with a learned potential, and not DFT (184 atoms): 136 s on one shared H100.", "relaxations with a learned potential, and not DFT (184 atoms): 2 s on one shared H100.", "rev-vdW-DF2 relaxation of a slab in our DFT code, 4 runs (184 atoms): 421 to 984 s each on 16 vCPUs (AMD EPYC).", "rev-vdW-DF2 single point on a slab in our DFT code, with a search for lower electronic states, 3 runs (184 to 195 atoms): 101 to 3,369 s each on 16 vCPUs (AMD EPYC, Intel Xeon).", "a search for a fragment's poses with the learned potential PET-MAD (139 atoms): 1,536 s on 16 vCPUs (AMD EPYC).", "a search for a step's saddles with the learned potential PET-MAD, 2 runs (139 to 195 atoms): 1,821 to 5,119 s each on 16 vCPUs (AMD EPYC, Intel Xeon).", "a search for a fragment's poses among spectators with the learned potential PET-MAD (195 atoms): 2,697 s on 16 vCPUs (AMD EPYC).", "rev-vdW-DF2 search for a saddle and its ends in our DFT code, with the learned potential PET-MAD choosing the steps (195 atoms): 3,700 s on 16 vCPUs (Intel Xeon).", "r²SCAN+rVV10 single point on a slab in our DFT code, with a search for lower electronic states, 2 runs (184 to 195 atoms): 296 to 383 s each on 16 vCPUs (AMD EPYC).", "optB88-vdW single point on a slab in our DFT code, with a search for lower electronic states, 2 runs (184 to 195 atoms): 68 to 100 s each on 16 vCPUs (AMD EPYC).", "RPBE single point on a slab in our DFT code, with a search for lower electronic states, 2 runs (184 to 195 atoms): 63 to 80 s each on 16 vCPUs (AMD EPYC).", "rev-vdW-DF2 force constants of an adsorbate by finite differences in our DFT code, 2 runs (195 atoms): 727 to 2,500 s each on 16 vCPUs (AMD EPYC, Intel Xeon)."]}